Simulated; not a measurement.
{"formula": "RhIn0.75Mn0.25", "space_group": "Pm-3m", "property": "random alloy", "of": {"alloy": "RhIn1-xMnx", "x": 0.25}, "method": {"name": "r²SCAN on a special quasirandom cell of 64 atoms, at 0 K and without the entropy of mixing", "program": "The DFT code, and icet 4.0 for the arrangement", "known_error": "We have no test on such alloys, and in our tests on eight alloys of two metals, the mixing energy missed the measured or fitted one by 17 meV per atom on average, and by 48 in Cu–Au."}, "notes": ["The cell's spins were started in the antiferromagnetic order that was found for MnRh. No other start was tried, so a lower state may exist, and a real alloy's spins may be disordered. The mixing energy is taken from each end member's own lowest state, which for RhIn has no moments.", "In our tests on metals, r²SCAN made strong magnets' moments 14% too large on average, and gave moments to many that have no magnetic order, which can also shift a mixing energy.", "The distances are means over each shared site's 8 nearest atoms."], "values": {"mixing_energy_meV_per_atom": -33.8, "interaction_parameter_eV_per_shared_site": -0.36, "formation_energy_eV_per_atom": -0.525, "net_spin_moment_μB_per_atom": null, "mean_sizes_of_spin_moments_in_atomic_spheres_μB": {"Rh": 0.07, "Mn": 4.12}, "density_g_per_cm3": 10.6, "volume_Å3_per_atom": 15.88, "volume_above_vegards_law_percent": 0.5, "mean_nearest_neighbour_distances_Å": {"Rh–In": 2.75, "Rh–Mn": 2.73}}, "structure": {"cell": {"a": 3.167}, "sites": [["Rh", "1a", 0, 0, 0], [{"In": 0.75, "Mn": 0.25}, "1b", 0.5, 0.5, 0.5]], "relaxed_in": "r²SCAN", "starting_structure": "one between the relaxed RhIn and MnRh, both begun in the structure of RhIn, which is a measured one from the Crystallography Open Database"}, "ground_state": {"method": "r²SCAN", "program": "dft", "energy_above_hull_meV_per_atom": 12}, "notes_on_the_results": {"notes": ["Among measured and predicted phases the hull is of MnRh6In5 (Cmmm) and MnRh3In2 (P-3m1), and lies 46 meV per atom below the end members in this structure, from which the mixing energy is taken.", "The mixing energy takes the end members on their usual meshes, and would be −33.1 meV per atom with them on the cell's own k-points. In our tests on small cells of metals, the k-points left errors of up to 4 meV per atom in the mixing energy.", "The cell's net moment of 0.15 μB per atom doesn't count as a value, since it depends on how this one arrangement shares the atoms between the two directions of spin.", "The structure is the supercell's average, in RhIn's symmetry, and the atoms lie up to 0.07 Å from its sites. A learned potential took the relaxation's first steps, and DFT finished it.", "The formation energy is relative to fcc Rh, tetragonal In and antiferromagnetic δ-Mn (lower in r²SCAN than its usual form).", "Another structure of this formula, one from Alexandria in space group P4/mmm, lies 11 meV per atom below the crystal. That structure has a formation energy of −0.536 eV per atom and 15.9 Å³ per atom, and is listed with 8 atoms in its primitive cell. On its own mesh of k-points, that structure's gap is zero in r²SCAN."]}, "run_times": {"this_property": ["r²SCAN single point, 14 runs: from 2 s (2 atoms, 256 k-points, spin-polarised) to 2.2 min (8 atoms, 800 k-points, spin-polarised) on 4 vCPUs, summing to 4.0 min.", "r²SCAN single point (8 atoms, 2,048 k-points, spin-polarised): 23 s on 16 vCPUs (AMD EPYC).", "r²SCAN single point (64 atoms, 100 k-points, spin-polarised): 34 min on 32 vCPUs (AMD EPYC).", "r²SCAN relaxation, 8 runs: from 11 s (2 atoms, 6,912 k-points, 4 steps) to 36 s (2 atoms, 8,788 k-points, spin-polarised, 3 steps) on 4 vCPUs, summing to 3.2 min.", "r²SCAN relaxation, 4 runs (spin-polarised): from 22 s (8 atoms, 392 k-points, 4 steps) to 1.7 h (64 atoms, 48 k-points, 5 steps) on 16 vCPUs (AMD EPYC), summing to 1.7 h.", "r²SCAN single point with band energies (2 atoms, 1,372 k-points, bands at 231 k-points): 3 s on 4 vCPUs (AMD EPYC).", "r²SCAN single point with band energies (8 atoms, 2,048 k-points, bands at 213 k-points, spin-polarised): 33 s on 16 vCPUs (AMD EPYC).", "The learned potential PET-OMat, first guess at the structure, which DFT may not use (2 atoms): 6 s on 4 vCPUs (AMD EPYC).", "The learned potential PET-OMat, relaxations of the shaken end members, with the choice of their supercell (64 atoms): 14 s on 4 vCPUs (AMD EPYC).", "icet and the learned potential PET-OMat, search for a special quasirandom structure, and its relaxation to start DFT from (64 atoms): 20 s on 4 vCPUs (AMD EPYC).", "Together these used 47 vCPU-hours.", "Its runs, timed or not, include those on its pure end members."]}}